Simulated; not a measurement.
{"formula": "MgFeB14", "space_group": "Imma", "property": "band gap", "method": {"name": "HSE06, without phonons or spin–orbit coupling", "program": "dft", "known_error": "In our tests on 44 magnetic insulators of 3d metals, HSE06 missed the measured gap, mostly an edge of absorption, by 0.7 eV on average, and was usually too wide."}, "notes": ["Whether the gap is direct is judged in the zone of the magnetic cell, which is twice as large as the crystal's primitive cell and folds its bands.", "HSE06 can open a false gap in a magnetic chalcogenide, pnictide or intermetallic compound of V, Cr, Fe, Co or Ni that is really a metal, or make a real gap far too wide: in one of our tests three times the measured one.", "The remaining notes are on the crystal's structure and ground state.", "r²SCAN puts the magnetic metals Cr, Fe and Co too low in energy beside many of their compounds, so one that has been made can seem unstable, most of all where that element is among its competing phases.", "A non-collinear magnetic order, of which none was calculated, may be lower.", "r²SCAN can choose the wrong magnetic order, or give one to a crystal that really has none."], "values": {"band_gap_eV": 1.51, "gap_type": "indirect, but nearly direct", "least_direct_gap_eV": 1.53}, "structure": {"cell": {"a": 5.897, "b": 10.314, "c": 8.129}, "sites": [["Mg", "4e", 0, 0.25, 0.6406], ["Fe", "4c", 0.25, 0.25, 0.25], ["B", "8h", 0, 0.0871, 0.172], ["B", "8h", 0, 0.1448, 0.3804], ["B", "8h", 0, 0.1668, 0.9688], ["B", "16j", 0.1575, 0.0623, 0.8363], ["B", "16j", 0.2466, 0.0804, 0.0446]], "relaxed_in": "r²SCAN", "starting_structure": "a calculated one from the Alexandria database"}, "ground_state": {"method": "r²SCAN", "program": "dft", "energy_above_hull_meV_per_atom": 40, "band_gap_eV": 0.41, "magnetic_order": "antiferromagnetic"}, "run_times": {"this_property": ["HSE06 single point with band energies (64 atoms, 18 k-points, bands at 8 k-points, spin-polarised): 89 s on 16 vCPUs (AMD EPYC)."]}}